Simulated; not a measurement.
{"formula": "Rb3Np2PuSe6", "space_group": "C2/m", "property": "Mössbauer parameters", "of": {"nucleus": "237Np"}, "method": {"name": "r²SCAN+rVV10", "program": "dft", "known_error": "In our tests its isomer shifts missed 6 measured ones by 6 mm/s on average, of a range of 92."}, "notes": ["The parameters are for atoms at rest. They are calculated with harder PAW data than usual. Velocities are for the γ ray of 59.54 keV. The coupling is eQVzz, for the ground level's tabulated quadrupole moment Q of +3886 mb (Stone, IAEA, INDC(NDS)-0833, 2021).", "The isomer shift is against NpAl₂, from the density at the nucleus by a straight line that is fitted to the measured shifts of 6 sites. So few sites, of which only one is in a metal, make the known error itself unsure. The one of Np(VI) was missed by 16 mm/s when it was left out of the fit. We haven't compared this nucleus's calculated couplings with measured ones.", "Spin–orbit coupling is left out, which can move the gradients at and beside Np and Pu. In our tests it moved some heavy elements' by next to nothing, and Bi's in Bi₂Se₃ by over half.", "The gradients are those of the magnetic state, whose order, uneven filling of the orbitals or slight distortion can give a site a gradient or an asymmetry that the structure's symmetry forbids.", "The remaining notes are on the crystal's structure and ground state.", "A partly filled 5f shell has several states in r²SCAN, and a calculation can end in one that is up to 0.1 eV per atom above the lowest, with another gap and another ranking of the magnetic orders.", "The ground state's moments on neptunium and plutonium are the spins alone, without the orbital moments that spin–orbit coupling brings. The real moments on neptunium and plutonium, and their order, may be quite different, or they may vanish.", "r²SCAN puts the filled 5f levels of neptunium and plutonium too high and the empty ones too low, so the real gap may be much wider than r²SCAN's.", "r²SCAN+rVV10 can choose the wrong magnetic order, or give one to a crystal that really has none."], "values": {"sites": {"Np": {"isomer_shift_mm_per_s": 24, "quadrupole_coupling_mm_per_s": null}}}, "structure": {"cell": {"a": 7.487, "b": 12.996, "c": 8.263, "beta": 107.54}, "sites": [["Rb", "2a", 0, 0, 0], ["Rb", "4g", 0, 0.3334, 0], ["Np", "4h", 0, 0.1669, 0.5], ["Pu", "2d", 0, 0.5, 0.5], ["Se", "4i", 0.2357, 0, 0.7014], ["Se", "8j", 0.233, 0.3331, 0.7007]], "relaxed_in": "r²SCAN+rVV10", "starting_structure": "a calculated one from the Alexandria database"}, "ground_state": {"method": "r²SCAN+rVV10", "program": "dft", "energy_above_hull_meV_per_atom": 0, "magnetic_order": "ferromagnetic"}, "notes_on_the_results": {"notes": ["At Np the calculation gives a quadrupole coupling eQVzz of +19.01 mm/s, from Vzz = +9.72 at 54° to its shortest bond (to Se) and η = 0.39, with Vzz in 10²¹ V/m².", "No quadrupole coupling is given as a value, since the f shell may be partly filled, and this calculation can't be relied on for which of its orbitals are filled.", "No hyperfine field is given, since at Np it usually comes mostly from the 5f electrons' orbital moment, which needs spin–orbit coupling."]}, "run_times": {"this_property": ["r²SCAN+rVV10 single point with electric field gradients (12 atoms, 128 k-points, spin-polarised, 800 eV cutoff): 9.0 min on 32 vCPUs (Intel Xeon)."]}}